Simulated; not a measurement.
{"formula": "YRhBi2", "space_group": "I4/mmm", "property": "electric field gradients and quadrupole couplings", "method": {"name": "r²SCAN+rVV10", "program": "dft", "known_error": "In our tests on 74 crystals, none a known magnet or with a U, 83 quadrupole couplings lay typically 10% from the measured ones, but small ones can be far off, and in four salts with nearly degenerate d orbitals Fe's Mössbauer splittings were mostly 1.6 to 3 times too large."}, "notes": ["The gradients are for atoms at rest. Vzz is the tensor's principal value of largest size. A coupling is the size of eQVzz/h, for the isotope's tabulated quadrupole moment Q (Stone, IAEA, INDC(NDS)-0833, 2021, and for Bi arXiv:2503.19488). A site's number counts its element's sites in the structure's order. The gradients are calculated with harder PAW data than usual, which can change the gradients at elements other than Bi by about a tenth.", "Spin–orbit coupling is left out, which can move the gradients at and beside Bi. In our tests it moved some heavy elements' by next to nothing, and Bi's in Bi₂Se₃ by over half.", "The gradients are those of the magnetic state, whose order, uneven filling of the orbitals or slight distortion can give a site a gradient or an asymmetry that the structure's symmetry forbids. Where it makes a site's atoms differ, the largest is given. An NQR line leaves out the hyperfine field of that order, which would split it.", "The remaining notes are on the crystal's structure and ground state.", "The magnetic orders were compared without spin–orbit coupling, which is strong on Rh, and can change which is lowest."], "caution": "Some of these results are doubtful; see the notes after them.", "structure": {"cell": {"a": 4.54, "c": 19.021}, "sites": [["Y", "4e", 0, 0, 0.1374], ["Rh", "4d", 0, 0.5, 0.25], ["Bi", "4c", 0, 0.5, 0], ["Bi", "4e", 0, 0, 0.3319]], "relaxed_in": "r²SCAN+rVV10", "starting_structure": "a calculated one from the Alexandria database"}, "values": {"sites": {"Y": {"Vzz_1e21_V_per_m2": -1.7, "asymmetry": 0.0}, "Rh": {"Vzz_1e21_V_per_m2": -1.67, "asymmetry": 0.0}, "Bi1": {"Vzz_1e21_V_per_m2": -60.1, "asymmetry": 0.46, "Vzz_axis": "along c", "isotope": "209Bi", "quadrupole_coupling_size_MHz": 613, "highest_NQR_line_MHz": 100}, "Bi2": {"Vzz_1e21_V_per_m2": 16.8, "asymmetry": 0.0, "Vzz_axis": "along c", "isotope": "209Bi", "quadrupole_coupling_size_MHz": 171, "highest_NQR_line_MHz": 28.6}}}, "ground_state": {"method": "r²SCAN+rVV10", "program": "dft", "energy_above_hull_meV_per_atom": 78, "magnetic_order": "ferromagnetic"}, "notes_on_the_results": {"notes": ["By Löwdin's projections, Bi1's p orbital along the axis of Vzz holds 1.34 electrons, and the two across it 1.02 each on average; Bi2's p orbital along the axis of Vzz holds 1.08 electrons, and the two across it 1.16 each on average. These counts move charge from anions to cations, so they compare only between sites with like neighbours, and to about 0.03 electron. In our tests such counts followed large changes of a gradient, but not always those of about 10%.", "At Y and Rh, a coarser mesh of k-points may change the gradient by up to a quarter, or by 0.04 × 10²¹ V/m² where it is small.", "The remaining notes are on the crystal's structure and ground state.", "DFT often gives a metal weak moments that the real one lacks, so this one's may not be real."]}, "run_times": {"this_property": ["r²SCAN+rVV10 single point with electric field gradients, 2 runs (8 atoms, spin-polarised, 800 eV cutoff): 97 s (1,125 k-points) and 2.3 min (1,944 k-points) on 16 vCPUs (AMD EPYC).", "r²SCAN+rVV10 single point (8 atoms, 512 k-points, spin-polarised): 46 s on 16 vCPUs (Intel Xeon).", "Together these used 75 vCPU-minutes."]}}